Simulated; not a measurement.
{"fragment": "SiH3SiH2SiH2", "formula": "Si3H7", "face": "Ti₅Si₃(0001)", "about": "Part of a network of reactions for the thermal atomic layer deposition of Ti5Si3 on itself. The slab was cut from the crystal at rev-vdW-DF2's lattice (a = 7.444, c = 5.105 Å), and is 7.7 Å thick, with its lowest 53% of atoms held and Si and Ti outermost. In rev-vdW-DF2 it had the lowest surface energy of 13 endings of 3 low-index faces that aren't polar, each in its smallest cell, at chemical potentials midway between those of the film's equilibria with its two neighbouring solids. It's a magnet in rev-vdW-DF2, with up to 0.3 μB on an atom, and the learned potentials that proposed its structures take no spin. In rev-vdW-DF2's tests of this slab with Cl, CO and an adatom, a finer k-mesh than the energies' moved an energy of adsorption by up to 0.005 eV (0.2%), and more held layers by 0.08 eV (3.8%), where the percentages are of those energies' mean size. The moments lie in the slab's held underside, and the calculated crystal has none. They vary by a few μB a cell with the method and the k-mesh, at little cost in energy. r²SCAN+rVV10 would make the clean slab a stronger magnet, and 10 meV an atom lower than without spin, but that state isn't used.", "method": "Plane-wave PAW DFT. rev-vdW-DF2 made the structures and vibrations, from starts that learned potentials proposed, and r²SCAN+rVV10, optB88-vdW and RPBE are single points on those structures. optB88-vdW is close kin to rev-vdW-DF2, so their agreement shows little, and RPBE has no dispersion, so it binds large fragments too weakly. A star marks what is adsorbed. Each fragment is alone in its cell on a clean face, where a film that grows is crowded and rough. Energies are electronic, with no zero-point energy unless they say so. The slab is Ti54Si36, with its lowest 48 atoms held, in a cell of 1.44 nm² by 25 Å, with a dipole correction. Its k-mesh is 2×2 shifted for structures and 3×3 shifted for energies, which are extrapolated from a Gaussian smearing of 0.2 eV. Each energy had a search for lower electronic states. rev-vdW-DF2's also tested for a magnet, and the other methods have spin only where it found one. Free molecules and solids were relaxed in rev-vdW-DF2 too, in cells and meshes of their own, and each method has one cutoff for them and the slab. Atoms count as bonded within 1.22 times the sum of their covalent radii plus 0.1 Å, and hollows of different stacking aren't told apart. Wavenumbers are with the slab held still, so by the reduced mass the stretch of a bond to one of its atoms is too low, by up to about half where that atom is much the lighter.", "search": "The learned potential PET-MAD relaxed 112 starts, which were made by docking it at random sites. It then tried 64 changes to the lowest. Another learned potential relaxed 144 more starts. DFT relaxed 5 of the proposed structures.", "known_errors": ["Against 9 binding energies of H, O and small molecules on Ru, Rh and Ir, derived from measurements, the mean absolute error was 0.33 eV (29% of the mean size) in rev-vdW-DF2, 0.49 (43%) in r²SCAN+rVV10, 0.33 (29%) in optB88-vdW and 0.29 (25%) in RPBE. In rev-vdW-DF2, all of them were too strong. RPBE's error is mostly that of NH₃ and two alkanes, which it binds too weakly or not at all. In rev-vdW-DF2, 7 differences between them of over 0.2 eV (0.61 on average) were 25% off, and 100% had the right sign. So rev-vdW-DF2 missed our pass mark (0.2 eV and 25%, with differences under 50% off and 85% right in sign). Trends between faces are barely tested. No measured case had a halogen, a precursor or a large ligand, or was on Mo or a compound.", "A random 75 early fragments were searched again, about three times as hard and from another seed. In rev-vdW-DF2 that found a state over 0.1 eV lower (3% of a mean formation energy) in 6 of them, by at most 0.8 eV. The larger ones among them had had about 50 to 65 starts on PET-MAD, where later ones have 112."], "first_starts_that_became_something_else_on_PET-MAD": {"SiH2SiH2SiH2* + H*": 19, "SiH3SiHSiH2* + H*": 14, "SiH3SiH2SiH* + H*": 11, "SiH3SiH2* + SiH2*": 7, "others": 3}, "in_rev-vdW-DF2": {"bonded": "Si to 3 Si and 3 Ti; H to 1 Ti (×4); Si to 1 Ti; Si to 3 Ti", "bonds_to_the_slab_Å": {"Si1–Ti(s)": [2.54, 2.82, 2.89], "Si1–Si(s)": [2.66, 2.76, 2.86], "H2–Ti(s)": [2.06], "H3–Ti(s)": [2.03], "Si4–Ti(s)": [2.75], "Si7–Ti(s)": [2.58, 2.6, 2.65], "H8–Ti(s)": [1.92], "H10–Ti(s)": [1.86]}, "own_bonds_Å": {"Si1–H2": 1.62, "Si1–H3": 1.64, "Si1–Si4": 2.36, "Si4–H5": 1.5, "Si4–H6": 1.5, "Si4–Si7": 2.71, "Si7–H8": 1.63, "Si7–H9": 1.5, "Si7–H10": 1.64}, "bader_charge_e": -1.39, "bader_charges_e": {"Si1": 0.7, "Si4": 1.18, "Si7": 1.16}, "work_function_eV": {"clean": 4.54, "with_it": 4.77}, "d_band_centre_of_the_bonded_atoms_when_clean_eV": 0.99, "moment_of_the_cell_μB": {"clean": 2.07, "with_it": 0.81}, "largest_move_of_a_slab_atom_Å": 0.3, "wavenumbers_cm-1": "109 135 185 190 205 234 253 299 383 418 477 540 552 570 583 595 630 707 855 879 947 1263 1361 1373 1418 1464 1466 2075 2094 2096", "poses_and_their_eV_above_it_on_the_structures_mesh": [["Si to 3 Si and 3 Ti; H to 1 Ti (×4); Si to 1 Ti; Si to 3 Ti", 0.0], ["Si to 3 Ti; H to 1 Ti (×3); Si to 1 Ti", 0.46]], "structure_Å": "Si1 0.00 0.00 1.29; H2 0.07 -1.54 1.79; H3 -1.51 0.45 1.76; Si4 1.49 1.47 2.38; H5 2.45 0.79 3.31; H6 0.59 2.31 3.24; Si7 2.41 3.94 1.75; H8 1.04 4.80 1.79; H9 2.54 3.87 3.24; H10 3.72 4.93 1.70; Ti(s) 0.18 0.17 -1.24; Ti(s) 0.59 -2.46 0.03; Ti(s) -2.36 1.09 0.02; Si(s) 2.34 -0.63 -0.04; Si(s) -1.71 -1.32 -0.27; Si(s) -0.16 2.47 -0.16; Ti(s) 2.37 2.15 -0.14; Ti(s) 0.75 4.83 -0.11; Ti(s) 3.93 4.81 -0.14"}, "doubts": ["Some of these results are doubtful; see the notes after them."], "notes_on_the_results": {"doubts": ["It has no spin in r²SCAN+rVV10, which would make the slab a stronger magnet. Its energy includes rev-vdW-DF2's change with spin less the clean slab's, of -0.02 eV.", "It had the program's warning on its electronic state: unconfirmed state.", "In DFT 3 of its 5 starts didn't stay whole, and the lowest of those became SiH2SiH2* + SiH3*, so this minimum may be a high and short-lived one, whose energy is no guide to how strongly the face binds it."]}, "run_times": ["a search for a fragment's poses with the learned potential PET-MAD (100 atoms): 878 s on 16 vCPUs (Intel Xeon).", "relaxations with a learned potential, and not DFT (100 atoms): 28 s on one shared H100.", "rev-vdW-DF2 relaxation of a slab, 6 runs (90 to 100 atoms): 360 to 2,572 s each on 16 vCPUs (AMD EPYC, Intel Xeon).", "rev-vdW-DF2 single point on a slab, with a search for lower electronic states, 5 runs (90 to 100 atoms): 38 to 9,352 s each on 16 vCPUs (AMD EPYC, Intel Xeon).", "r²SCAN+rVV10 single point on a slab, with a search for lower electronic states, 2 runs (90 to 100 atoms): 334 to 574 s each on 16 vCPUs (Intel Xeon).", "optB88-vdW single point on a slab, with a search for lower electronic states, 2 runs (90 to 100 atoms): 889 to 2,686 s each on 16 vCPUs (AMD EPYC, Intel Xeon).", "RPBE single point on a slab, with a search for lower electronic states, 2 runs (90 to 100 atoms): 1,175 to 5,735 s each on 16 vCPUs (AMD EPYC, Intel Xeon).", "rev-vdW-DF2 force constants of an adsorbate by finite differences in the DFT code, 2 runs (100 atoms): 2,388 to 2,766 s each on 16 vCPUs (Intel Xeon)."]}